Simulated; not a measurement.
{"formula": "BaZn2", "space_group": "C2/c", "property": "phonon spectrum", "method": {"name": "harmonic phonons by finite displacements in r²SCAN", "program": "The DFT code for the forces and phonopy 4.13 for the interpolation, with our own scripts for the force constants and sums", "known_error": "In our tests on crystals that r²SCAN makes metals without moments, the entropy at 298 K was typically 2% from the measured one and at worst 13% too low (13 crystals), the highest optical frequency at Γ, without any longitudinal shift, typically 4% and at worst 14% (14), and the zone's boundary wasn't tested."}, "notes": ["The force constants are from frozen waves at 9 distinct wavevectors, on a superlattice that is at least 12 Å across.", "The electrons are smeared by 0.15 eV, which weakens any anomaly that comes from the Fermi surface.", "The sums over the modes are given whether or not the crystal survives to each temperature, and leave out anharmonicity, thermal expansion and the electrons' part.", "The k-points can move a metal's low modes far: in our tests a denser mesh raised one by half in one metal, and made a large imaginary one real in another.", "An instability that the Fermi surface causes between the calculated wavevectors could be missed, as could a weak one to a uniform strain.", "The Debye temperature is that of a Debye spectrum with the same mean frequency, and can lie far from the usual one, which rests on the sound waves.", "The dispersion's lines are in the reciprocal axes of the conventional cell, and run from Γ up to the wave that doubles the primitive cell. A point with * is interpolated, which is least sure for the lowest branches, and can make a real mode imaginary.", "Wavevectors q are in the reciprocal axes of the conventional cell."], "structure": {"cell": {"a": 9.519, "b": 7.549, "c": 5.049, "beta": 121.59}, "sites": [["Ba", "4e", 0, 0.1859, 0.25], ["Zn", "8f", 0.1665, 0.4046, 0.9159]], "relaxed_in": "r²SCAN", "starting_structure": "a calculated one from the Materials Project"}, "values": {"has_imaginary_modes": false, "highest_frequency_cm-1": 137, "optical_frequencies_at_gamma_cm-1": [44, 61, 76, 87, 97, 97, 98, 101, 109, 114, 115, 118, 121, 128, 137], "frequencies_at_zone_boundary_cm-1": {"q = (1/2, 1/2, 1/2)": [34, 43, 47, 47, 68, 75, 83, 91, 96, 101, 105, 106, 108, 119, 119, 122, 124, 132], "q = (1/2, 1/2, 0)": [35, 36, 46, 51, 61, 73, 85, 87, 92, 93, 105, 105, 110, 116, 116, 122, 128, 128], "q = (1, 0, 0)": [39, 41, 48, 64, 67, 68, 73, 80, 95, 95, 97, 102, 110, 112, 117, 121, 125, 128], "q = (0, 0, 1/2)": [41, 41, 53, 53, 69, 69, 79, 79, 98, 98, 103, 103, 114, 114, 123, 123, 129, 129], "q = (1, 0, 1/2)": [42, 42, 53, 53, 68, 68, 79, 79, 100, 100, 103, 103, 113, 113, 123, 123, 129, 129]}, "dispersion_cm-1": {"(ζ, 0, 0)": {"ζ = 0": [0, 0, 0, 44, 61, 76, 87, 97, 97, 98, 101, 109, 114, 115, 118, 121, 128, 137], "ζ = 1/4*": [11, 20, 34, 46, 59, 76, 86, 89, 96, 97, 105, 110, 113, 115, 117, 121, 126, 135], "ζ = 1/2*": [23, 38, 49, 53, 60, 78, 81, 81, 90, 95, 108, 111, 111, 116, 118, 120, 123, 129], "ζ = 3/4*": [36, 43, 50, 55, 67, 73, 75, 83, 88, 96, 101, 105, 111, 114, 117, 123, 124, 126], "ζ = 1": [39, 41, 48, 64, 67, 68, 73, 80, 95, 95, 97, 102, 110, 112, 117, 121, 125, 128]}, "(0, ζ, 0)": {"ζ = 0": [0, 0, 0, 44, 61, 76, 87, 97, 97, 98, 101, 109, 114, 115, 118, 121, 128, 137], "ζ = 1/4*": [14, 18, 26, 49, 59, 69, 83, 94, 98, 98, 102, 112, 114, 115, 119, 122, 126, 134], "ζ = 1/2*": [28, 34, 51, 52, 59, 59, 73, 88, 98, 98, 101, 112, 115, 116, 119, 121, 122, 132], "ζ = 3/4*": [36, 46, 46, 59, 64, 67, 70, 82, 95, 98, 99, 104, 111, 112, 120, 120, 125, 129], "ζ = 1": [39, 41, 48, 64, 67, 68, 73, 80, 95, 95, 97, 102, 110, 112, 117, 121, 125, 128]}, "(0, 0, ζ)": {"ζ = 0": [0, 0, 0, 44, 61, 76, 87, 97, 97, 98, 101, 109, 114, 115, 118, 121, 128, 137], "ζ = 1/8*": [14, 16, 26, 45, 62, 74, 87, 92, 97, 98, 102, 111, 115, 116, 117, 122, 129, 136], "ζ = 1/4": [28, 30, 45, 48, 64, 69, 84, 88, 94, 99, 107, 110, 113, 115, 120, 122, 131, 134], "ζ = 3/8*": [36, 40, 48, 58, 66, 67, 79, 84, 93, 101, 105, 106, 115, 115, 120, 124, 131, 131], "ζ = 1/2": [41, 41, 53, 53, 69, 69, 79, 79, 98, 98, 103, 103, 114, 114, 123, 123, 129, 129]}}, "density_of_states": {"bin_width_cm-1": 10, "percent_of_modes": [0, 1, 3, 6, 6, 7, 6, 7, 6, 11, 13, 14, 16, 3]}, "mean_frequency_cm-1": 89, "mean_frequency_by_element_cm-1": {"Ba": 74, "Zn": 97}, "debye_temperature_of_the_mean_frequency_K": 171, "widest_gap_cm-1": 0, "zero_point_energy_meV_per_atom": 16.6, "vibrational_free_energy_meV_per_atom": {"50 K": 15, "100 K": 6, "200 K": -26, "298 K": -71, "600 K": -252, "1000 K": -553}, "vibrational_entropy_J_per_K_mol_atoms": {"50 K": 9.7, "100 K": 22.6, "200 K": 38.6, "298 K": 48.3, "600 K": 65.6, "1000 K": 78.3}, "isochoric_heat_capacity_J_per_K_mol_atoms": {"50 K": 14.8, "100 K": 21.5, "200 K": 24.0, "298 K": 24.5, "600 K": 24.8, "1000 K": 24.9}, "isochoric_specific_heat_at_298_K_J_per_g_K": 0.274, "mean_on_site_force_constant_N_per_m": {"Ba": 53, "Zn": 39}, "rms_displacement_along_one_axis_at_298_K_Å": {"Ba": 0.143, "Zn": 0.149}, "rms_displacement_along_one_axis_at_0_K_Å": {"Ba": 0.046, "Zn": 0.056}, "rms_displacement_by_axis_at_298_K_Å": {"Ba": {"a": 0.145, "b": 0.143, "c": 0.138}, "Zn": {"a": 0.145, "b": 0.147, "c": 0.16}}}, "ground_state": {"method": "r²SCAN", "program": "dft", "energy_above_hull_meV_per_atom": 25, "magnetic_order": "none"}, "notes_on_the_results": {"notes": ["The zone's boundary is listed only where a wave doubles the cell. The softest mode there has 64% of its kinetic energy on Ba and 36% on Zn. Ba moves furthest.", "The spectrum has no gap wider than 6 cm⁻¹.", "The remaining notes are on the crystal's structure and ground state.", "The crystal's structure is within 0.1 Å of space group Imma."]}, "run_times": {"this_property": ["r²SCAN single point, 63 runs: from 18 s (6 atoms, 768 k-points) to 2.2 min (24 atoms, 192 k-points) on 16 vCPUs (AMD EPYC), summing to 53 min.", "phonopy, phonon spectrum and thermal properties from given force constants (6 atoms): 2 s on 4 vCPUs (AMD EPYC).", "phonopy, phonon density of states from given force constants (6 atoms): 2 s on 4 vCPUs (AMD EPYC).", "phonopy, phonon dispersion from given force constants (6 atoms): 2 s on 4 vCPUs (AMD EPYC).", "Together these used 14 vCPU-hours."]}}